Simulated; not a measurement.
{"formula": "GeSb2Te4", "space_group": "R-3m", "property": "Seebeck coefficient against doping and temperature", "of": {"carriers": "electrons"}, "method": {"name": "Boltzmann equation at a constant relaxation time, on HSE06's bands with spin–orbit coupling, as our own script fitted them to its levels and r²SCAN's", "program": "The DFT code and BoltzTraP2 26.3.1", "known_error": "In our tests on five undoped semimetals at 300 K, it had the wrong sign in two, and missed the measured coefficients by 8 to 79 μV/K, while it gave another, Fe₂VAl, a false gap of about 1 eV. In our tests on 16 doped crystals with gaps under 1 eV in r²SCAN, it missed 66 measured coefficients by 20 μV/K in the median, and nine in ten by under 70. Our checks add no k-points between the lines that a note describes, so a value can occasionally be off by several times what they show, above all where many bands cross near an edge, as in a supercell."}, "notes": ["The undoped values hang on the gap, and the coefficient above all on the assumption that electrons and holes have the same relaxation time. At 300 K they hold only for a perfect crystal, since a real one's defects can outnumber so few carriers.", "Each mass is that of one parabolic band with as many electrons and the same conductivity or Seebeck coefficient. Those are of the electrons alone, and count the undoped crystal's own among them.", "The values without an axis are for grains of all orientations side by side.", "While one sign of carrier conducts, the coefficient depends on how the relaxation time changes with energy, and not on its length. The second set of values has scattering in proportion to the density of states, which in doped crystals missed measurements by more, nearly always falling short, and sometimes had the wrong sign.", "Doping only moves the Fermi level in the static crystal's bands, which is crude at 10²¹ per cm³. Phonon drag and polarons are left out, and whether the crystal can be so doped or so heated isn't calculated.", "The remaining notes are on the crystal's structure and ground state.", "Without spin–orbit coupling, a narrow gap in r²SCAN+rVV10 of a compound of Sb, Te, Hg or Tl can be too wide as well as too narrow.", "With spin–orbit coupling a gap in r²SCAN+rVV10 is usually too narrow, so it needn't be nearer the real one than the gap without."], "caution": "Some of these results are doubtful; see the notes after them.", "values": {"net_doping_per_cm3": [1e+18, 1e+19, 1e+20, 1e+21], "seebeck_coefficient_microvolt_per_K": {"300 K": [-280, -156, -69, -65], "600 K": [-105, -261, -139, -108], "900 K": [18, -151, -212, -138]}, "seebeck_coefficient_with_scattering_by_density_of_states_microvolt_per_K": {"300 K": [-168, -22, -21, 4], "600 K": [-10, -108, -41, 6], "900 K": [20, -42, -63, -7]}, "seebeck_coefficient_by_axis_microvolt_per_K": {"a": {"300 K": [-278, -154, -67, -59], "600 K": [-114, -258, -135, -97], "900 K": [0, -158, -202, -124]}, "c": {"300 K": [-324, -200, -85, -98], "600 K": [28, -307, -190, -159], "900 K": [159, -84, -308, -196]}}, "conductivity_over_relaxation_time_1e18_per_ohm_m_s": {"300 K": [0.23, 1.6, 9.7, 79], "600 K": [0.34, 1.2, 9.3, 76], "900 K": [1.5, 1.8, 8.8, 72]}, "conductivity_over_relaxation_time_by_axis_1e18_per_ohm_m_s": {"a": {"300 K": [0.33, 2.3, 14, 99], "600 K": [0.47, 1.8, 13, 94], "900 K": [2.0, 2.4, 12, 87]}, "c": {"300 K": [0.024, 0.22, 1.9, 38], "600 K": [0.067, 0.21, 2.1, 39], "900 K": [0.53, 0.52, 2.6, 41]}}, "undoped_seebeck_coefficient_microvolt_per_K": {"300 K": 41, "600 K": 51, "900 K": 41}, "undoped_seebeck_coefficient_with_scattering_by_density_of_states_microvolt_per_K": {"300 K": 133, "600 K": 67, "900 K": 27}, "undoped_seebeck_coefficient_by_axis_microvolt_per_K": {"a": {"300 K": 37, "600 K": 37, "900 K": 22}, "c": {"300 K": 134, "600 K": 222, "900 K": 184}}, "undoped_conductivity_over_relaxation_time_1e18_per_ohm_m_s": {"300 K": 0.012, "600 K": 0.32, "900 K": 1.5}, "undoped_conductivity_over_relaxation_time_by_axis_1e18_per_ohm_m_s": {"a": {"300 K": 0.018, "600 K": 0.45, "900 K": 2.0}, "c": {"300 K": 0.0016, "600 K": 0.071, "900 K": 0.54}}, "undoped_carriers_of_each_sign_per_cm3": {"300 K": 2.2e+16, "600 K": 1.1e+18, "900 K": 7.1e+18}, "fermi_level_above_the_conduction_band_bottom_eV": {"300 K": [-0.01, 0.07, 0.19, 0.48], "600 K": [-0.09, 0.01, 0.17, 0.46], "900 K": [-0.1, -0.06, 0.13, 0.42]}, "conductivity_mass_in_electron_masses": {"300 K": [0.12, 0.17, 0.29, 0.36], "600 K": [0.21, 0.23, 0.3, 0.37], "900 K": [0.28, 0.29, 0.32, 0.39]}, "seebeck_mass_in_electron_masses": {"300 K": [0.19, 0.3, 0.51, 2.2], "600 K": [0.37, 0.41, 0.59, 2.0], "900 K": [0.61, 0.62, 0.8, 1.8]}, "highest_power_factor_over_relaxation_time_1e10_W_per_m_K2_s": {"300 K": 34, "600 K": 88, "900 K": 140}, "doping_at_that_power_factor_per_cm3": {"300 K": 1e+21, "600 K": 1e+21, "900 K": 1e+21}, "seebeck_coefficient_at_that_power_factor_microvolt_per_K": {"300 K": -65, "600 K": -108, "900 K": -138}, "with_a_coefficient_of_at_least_100_microvolt_per_K": {"highest_power_factor_over_relaxation_time_1e10_W_per_m_K2_s": {"300 K": 5.0}, "doping_at_that_power_factor_per_cm3": {"300 K": 4e+19}, "seebeck_coefficient_at_that_power_factor_microvolt_per_K": {"300 K": -108}}, "gap_of_these_bands_eV": 0.21}, "structure": {"cell": {"a": 4.26, "c": 41.376}, "sites": [["Ge", "3a", 0, 0, 0], ["Sb", "6c", 0, 0, 0.4224], ["Te", "6c", 0, 0, 0.1302], ["Te", "6c", 0, 0, 0.2928]], "relaxed_in": "r²SCAN+rVV10", "starting_structure": "a calculated one from the Alexandria database"}, "ground_state": {"method": "r²SCAN+rVV10", "program": "dft", "energy_above_hull_meV_per_atom": 8, "magnetic_order": "none"}, "notes_on_the_results": {"notes": ["The bands are r²SCAN's, corrected by a fit to HSE06's own levels at 40 k-points. Near the edges the fit misses a point that is left out of it by about 7 meV, on average.", "The bands have a gap of 0.21 eV, against a gap of 0.03 eV in r²SCAN with spin–orbit coupling. HSE06 was made self-consistent on a thin k-mesh, which can widen a narrow gap by about 0.05 eV.", "The sums count the calculated bands' states within 1.2 eV of the band edges, with BoltzTraP2's limit on the Fermi function's argument (fd._FD_XMAX) set to 60. For the second set, our script finds the mean squared velocity at each energy in bins of 0.005 meV, on up to eight randomly shifted k-meshes.", "BoltzTraP2 interpolated the bands from 2,586 k-points that symmetry leaves distinct, and misses further points near the edges by about 1 meV. The crystal's lattice planes lie up to 13.8 Å apart, so each k-point near a band edge was put on a line of 16 across the zone, at right angles to those planes. As a check, the sums were repeated with lines of half as many, and with a Fourier series that is smoother from one line to the next, and on a coarser mesh of the interpolated bands, each time with other random shifts. That changes the given tables of Seebeck coefficients and conductivities by 4% or less, with a coefficient's size taken as at least 86 μV/K and at most 500.", "The undoped crystal's own electrons and holes change the coefficient by 10 μV/K or more up to 10¹⁹ per cm³ at 600 K and up to 10¹⁹ at 900 K, and the second set's often at heavier doping and lower temperature too. Those values, of which some even have their sign reversed, hang on the gap, and on giving electrons and holes the same relaxation time.", "The highest power factor is sought among the dopings of 10¹⁷ to 10²¹ per cm³ that give the coefficient the carriers' own sign, and leave the Fermi level within 0.5 eV of the gap. At 300, 600 and 900 K it is still rising at one of those limits. At 300 K its coefficient is under 100 μV/K in size, so the carriers' own conduction of heat would leave a poor thermoelectric."]}, "run_times": {"this_property": ["r²SCAN single point, 2 runs (7 atoms): 3 s (49 k-points) and 8 s (196 k-points) on 4 vCPUs.", "r²SCAN single point with band energies, 3 runs (7 atoms, 121 k-points): from 10 s (bands at 49 k-points) to 27 s (bands at 89 k-points) on 4 vCPUs, summing to 50 s.", "r²SCAN+SOC single point with band energies, 24 runs (7 atoms, 100 k-points): from 20 s (bands at 24 k-points) to 3.3 min (bands at 125 k-points) on 16 vCPUs, summing to 46 min.", "r²SCAN+SOC single point with band energies (7 atoms, 100 k-points, bands at 4 k-points): 57 s on 4 vCPUs (Intel Xeon).", "Gaussian-process model of a hybrid's correction to the bands, 3 runs: 1 s each on 4 vCPUs (Intel Xeon), summing to 3 s.", "HSE06+SOC single point with band energies, 2 runs (7 atoms, 16 k-points, light settings): 6.6 min (bands at 16 k-points) and 13 min (bands at 20 k-points) on 16 vCPUs.", "BoltzTraP2, band interpolation and Boltzmann transport, 4 runs (7 atoms, 7 bands): from 49 s (1,314 irreducible k-points) to 1.9 min (2,586 irreducible k-points) on 4 vCPUs (Intel Xeon), summing to 5.7 min.", "Together these used 18 vCPU-hours."]}}